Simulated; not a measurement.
{"formula": "Sr2Mn2O5", "space_group": "Ima2", "property": "refractive index and optical absorption", "method": {"name": "r²SCAN+U by independent particles, moved to HSE06's gap, without excitons, local fields, phonons or spin–orbit coupling", "program": "dft", "known_error": "We have no test on magnets, and in our tests on 54 other crystals with direct gaps over 1.2 eV, it missed the refractive index measured below the gap by 3% on average."}, "notes": ["The onsets share the error of HSE06's gap. In our tests on 44 magnetic insulators of 3d metals, HSE06 missed the measured gap, mostly an edge of absorption, by 0.7 eV on average, and was usually too wide.", "Coordinates of k are in the reciprocal axes of the conventional cell.", "The remaining notes are on the crystal's structure and ground state.", "In our tests on oxides, the gap in r²SCAN with a U missed measured ones by 0.5 eV on average, and was about as often too wide as too narrow.", "r²SCAN+U can choose the wrong magnetic order, or give one to a crystal that really has none."], "caution": "Some of these results are doubtful; see the notes after them.", "values": {"refractive_index_at_long_wavelengths": 2.13, "electronic_permittivity": 4.54, "refractive_index_at_589_nm": 2.46, "refractive_index_at_589_nm_by_polarisation": {"along a": 2.36, "along b": 2.34, "along c": 2.67}, "birefringence_at_long_wavelengths": 0.09, "birefringence_at_589_nm": 0.332, "abbe_number": null, "onset_of_direct_absorption_at_1_per_μm_eV": 2.16, "onset_above_band_gap_eV": 0.11, "onset_of_direct_absorption_at_10_per_μm_eV": 2.89, "direct_absorption_at_589_nm_per_μm": 0, "efficiency_of_an_ideal_solar_cell_0.5_μm_thick_by_direct_absorption_percent": 18.0}, "structure": {"cell": {"a": 16.748, "b": 5.357, "c": 5.366}, "sites": [["Sr", "8c", 0.1107, 0.0049, 0], ["Mn", "4a", 0, 0, 0.4989], ["Mn", "4b", 0.25, 0.564, 0.9584], ["O", "4b", 0.25, 0.5951, 0.6061], ["O", "8c", 0.0007, 0.7494, 0.748], ["O", "8c", 0.1415, 0.0067, 0.5043]], "relaxed_in": "r²SCAN+U (U = 1.7 eV on Mn)", "starting_structure": "a calculated one from the Materials Project"}, "ground_state": {"method": "r²SCAN+U", "program": "dft", "energy_above_hull_meV_per_atom": 50, "magnetic_order": "ferrimagnetic"}, "notes_on_the_results": {"notes": ["Every transition is moved up by 1.15 eV, which makes the least direct gap 2.16 eV, as in HSE06. The band gap in HSE06 is 2.05 eV, and without phonons nothing is absorbed between the two.", "The transition across r²SCAN+U's least direct gap, at a point near k = (0.41, 0.15, 0), is weak: its Kane energy 2|p|²/m is 0.04 eV, as a mean over polarisations (0.12 along a, 0.00 along b and 0.01 along c). The first transition at that point whose mean Kane energy is 1 eV or more lies 2.83 eV higher.", "The polarisations' onsets lie close together: their spread, from where one reaches 1 per μm to where all do, is 0.02 eV.", "Up to 9 eV, the mean ε₂, smoothed by 0.1 eV, has peaks of 1.7 at 2.4 eV, 2.3 at 3.1 eV, 2.3 at 4.1 eV and 4.9 at 6.6 eV.", "The mean index doesn't rise from 656 nm to 486, where it is 2.31 and 2.24, so it has no Abbe number.", "The mean indices, the absorption, its onsets and the efficiency are from n and k averaged over the three principal polarisations, whose permittivities are the eigenvalues of the complex tensor. The electronic permittivity is the mean of those eigenvalues in the static limit, and so needn't be the mean index squared.", "Sunlight (AM1.5G) offers 13.5 mA/cm² above the band gap of 2.05 eV, of which a film 500 nm thick on a mirror, with no reflection at its front, absorbs 11.2 by direct transitions. With only the radiative loss of a perfect absorber with that gap, a film's efficiency would be 18.0%. That is as uncertain as the absorption near the edge.", "The shift exceeds the gap that it corrects, so the strength of the absorption near the edge is uncertain. Where that absorption is strong, the index is uncertain too, even at long wavelengths. In a magnet one shift for all transitions is crude, and those within an ion's own shell, which colour many such crystals, are missing. Its magnetic order, with its orbitals, has less symmetry than the given structure, and so adds to any difference between polarisations. Domains, or warmth, would average that part out.", "The order of its spins splits polarisations that the given structure makes alike, so the spread of the onsets is unsure, and the birefringence may owe something to that order.", "The remaining notes are on the crystal's structure and ground state.", "The crystal lies 50 meV per atom above another structure of this formula, a measured one (COD 1001352) in space group Pbam.", "In its magnetic order, a distortion shifts atoms by up to 0.03 Å, which is averaged out in the structure that is given."]}, "run_times": {"this_property": ["HSE06 single point with band energies (18 atoms, 32 k-points, bands at 4 k-points, spin-polarised): 62 s on 16 vCPUs (AMD EPYC).", "r²SCAN+U single point with independent-particle optics (18 atoms, 392 k-points, 196-point k-mesh for the optics, 177 bands, k·p interpolation between the k-points, spin-polarised): 3.4 min on 16 vCPUs (AMD EPYC).", "r²SCAN+U single point with independent-particle optics (18 atoms, 392 k-points, 1 k-point for the optics, 64 empty bands, spin-polarised): 2.6 min on 16 vCPUs (AMD EPYC).", "Together these used 1.9 vCPU-hours."]}}